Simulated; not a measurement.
{"formula": "AgZnInTe3", "space_group": "Cm", "property": "point defect", "of": {"defect": "Pm on Ag's site"}, "method": {"name": "r²SCAN+rVV10 supercell at one k-point, searched from several starting structures in PBEsol, corrected for its size, and set against HSE06's band edges, with the 4f electrons of Pm held in the core, as many as Pm³⁺ has", "program": "VASP 6.6.1, with our DFT code for the band edges and the permittivity, and pydefect 0.10.1 for the correction", "known_error": "This sort of defect wasn't checked systematically, but donors' levels deeper than 0.1 eV were 0.4 eV from measured ones on average, and anion vacancies' 0.6 eV; any level at which the 4f shell of Pm gains or loses an electron is missing, and so is any charge that needs one; formation energies were 0.5 eV off for Schottky and Frenkel pairs, nearly all in halides, and a like calculation of neutral oxygen vacancies was 0.8 eV off."}, "notes": ["Charges from +2 to 0 were calculated, in a supercell of 48 atoms whose images lie 10.9 Å apart. There, at one mean-value k-point, away from Γ, VASP relaxed twelve defect structures with PBEsol, and then, with r²SCAN+rVV10, the best at each charge that the defect held. A relaxation stops, often at its first step in the second functional, once it is predicted to gain under 4 meV more in the first or 8 meV in the second, and that gain is counted. One that runs out of steps may have up to 50 meV left. The size correction (after Kumagai and Oba) uses a static permittivity of 11.3 to 12.0 by axis.", "Only the nearest neighbours are listed, so longer bonds may be left out.", "The remaining notes are on the crystal's structure and ground state.", "r²SCAN+rVV10 puts Cu's and Ag's filled d levels too high, so such a compound's gap is typically 0.6 to 1.1 eV too narrow, and can close.", "With spin–orbit coupling a gap in r²SCAN+rVV10 is usually too narrow, so it needn't be nearer the real one than the gap without."], "caution": "Some of these results are doubtful; see the notes after them.", "structure": {"cell": {"a": 14.823, "b": 4.45, "c": 6.367, "beta": 115.52}, "sites": [["Ag", "2a", 0, 0, 0], ["Zn", "2a", 0.3389, 0, 0.3382], ["In", "2a", 0.6688, 0, 0.6552], ["Te", "2a", 0.1746, 0, 0.9364], ["Te", "2a", 0.4945, 0, 0.2489], ["Te", "2a", 0.8377, 0, 0.5656]], "relaxed_in": "r²SCAN+rVV10", "starting_structure": "a calculated one, made by putting other elements into a structure from the Materials Project or the Crystallography Open Database and relaxing it with the learned potential PET-OMat"}, "values": {"host_band_gap_eV": 1.02, "stable_charges": [2, 0], "further_charges_may_be_stable": true, "transition_levels": [{"charges": "+2/0", "above_valence_band_eV": 0.77, "below_conduction_band_eV": 0.25}], "formation_energy_with_fermi_level_at_valence_band_top_eV": {"+2": 1.51, "+1": 2.44, "0": 3.05}, "formation_energy_with_fermi_level_in_mid_gap_eV": 2.53, "growth_for_these_energies": {"favours_the_defect": "most", "chemical_potentials_from_elements_at_0_K_eV": {"Pm": -3.79, "Ag": 0.0}, "in_equilibrium_with": ["the phases into which the crystal would decompose, in its place", "elemental Ag", "solid ZnTe from the Materials Project", "solid AgInTe₂ from the Materials Project", "solid Pm₂Te₃ (structure by analogy)", "solid ZnIn₂Te₄ from the Materials Project"]}, "capture_of_a_carrier": {"charge_before": 0, "captures": "hole", "zero_phonon_line_eV": 0.62, "relaxation_energy_eV": 0.48, "mean_phonon_energy_meV": 10, "huang_rhys_factor": 50.2, "classical_barrier_to_nonradiative_capture_eV": 0.01, "emission_peak_if_radiative_eV": null, "emission_width_at_300_K_eV": null}}, "ground_state": {"method": "r²SCAN+rVV10", "program": "our DFT code", "energy_above_hull_meV_per_atom": 14, "magnetic_order": "none"}, "notes_on_the_results": {"notes": ["Aligned by the mean electrostatic potential, HSE06's valence-band top lies 0.27 eV below r²SCAN+rVV10's, and its conduction-band bottom 0.19 eV above r²SCAN+rVV10's, whose gap is 0.55 eV with the supercell's settings. These values leave out spin–orbit coupling, which narrows the ground state's gap by 0.12 eV. Unless it is said below, a deep level stays put while those edges move, so its depth changes by that edge's shift.", "The level (+2/0) takes more than one electron at once (negative U), and there the charge +1 lies 0.15 eV higher.", "At a charge of +2, it has 4 Te at 3.00 to 3.06 Å, where Ag had 4 Te at 2.75 to 2.79 Å. At a charge of 0, it has 5 Te at 2.96 to 3.28 Å and 1 Ag at 3.55 Å, where Ag had 4 Te at 2.75 to 2.79 Å, and lies 1.0 Å off the site, and one Te atom has moved 1.1 Å towards the defect's site.", "These energies put the crystal 14 meV per atom above its competing phases of other formulas, which is within the functional's error, so it is taken as level with them, which narrows the chemical potentials' range or fixes them.", "At a charge of 0 the defect can capture a hole from the valence-band top, which frees 0.62 eV. The atoms then move, by 11.7 amu^½ Å in mass-weighted distance, and give 0.48 eV to phonons, so the emission peaks at 0.14 eV. Of that relaxation, 0.03 eV is the correction for the cell's size, mostly for the ions' polarisation beyond it. The motion and its forces are only those within the cell. By the forces that set off that motion, the phonons' mean energy is 10 meV, and so the Huang–Rhys factor is 50. That makes the band 0.16 eV wide at half its height in the cold, and 0.37 eV at 300 K. The two states' parabolas cross 0.01 eV up, which is the classical barrier to capture without light. Any error in HSE06's gap passes into these energies. This capture is at the level (+1/0), 0.62 eV above the valence-band top and 0.40 eV below the conduction-band bottom. That isn't among the levels above, since the state at a charge of +1 misses being stable by 0.15 eV where it comes nearest. In that state, with one unpaired electron and 62% of the atoms' spin on one In, one Pm and one Te, it has 4 Te at 2.94 to 3.12 Å and 1 Ag at 3.40 Å, where Ag had 4 Te at 2.75 to 2.79 Å, and lies 1.0 Å off the site. Stiff modes rule the phonons' mean energy, so the Huang–Rhys factor is a lower bound. This isn't the light of a transition within Pm's own d or f shells, which wasn't calculated. By these energies so much of what the capture frees goes to phonons that it would hardly give light, so its peak and width are only for information. In our tests in GaN, this method's emission peaks were 0.15 to 0.9 eV too low.", "The 4f electrons of Pm are held in the core, so any band edge, level or trapping that they would bring is left out. No run was made at a negative charge, since the search stops where PBEsol shows no level of the defect's own for more electrons, so such a state isn't ruled out."]}, "run_times": {"this_property": ["Our DFT code, r²SCAN single point, 2 runs (6 atoms): 9 s (48 k-points) and 20 s (192 k-points) on 4 vCPUs (AMD EPYC).", "Our DFT code, r²SCAN single point with band energies (6 atoms, 135 k-points, bands at 164 k-points): 15 s on 16 vCPUs (AMD EPYC).", "Our DFT code, r²SCAN single point with band energies, 2 runs (6 atoms, 135 k-points): 21 s (bands at 16 k-points) and 30 s (bands at 4 k-points) on 4 vCPUs (AMD EPYC).", "Our DFT code, HSE06 single point with band energies (6 atoms, 72 k-points, bands at 1 k-point): 72 s on 16 vCPUs (AMD EPYC).", "Our DFT code, HSE06 single point (6 atoms, 72 k-points): 63 s on 16 vCPUs (AMD EPYC).", "Our DFT code, r²SCAN DFPT Γ-point phonons, permittivity and Born charges with their ground state (6 atoms, 192 k-points, further k-points of its own for the field's response): 1.7 min on 16 vCPUs (AMD EPYC).", "pydefect, finite-size charge corrections, 18 runs: 2 to 3 s each on 4 vCPUs (AMD EPYC), summing to 42 s.", "Its runs, timed or not, include those on the perfect crystal, and any on an element, but not those behind its hull of competing phases."]}}